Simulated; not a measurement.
{"material": "amorphous Sr₀.₇Y₀.₃O₁.₁₅ on Ge", "family": "amorphous insulators on silicon, germanium and other cubic channels", "design": {"channel": "Ge", "host": "Sr", "guest": "Y", "share": 0.3, "nitrogen": 0}, "what": "one cell of amorphous Sr₀.₇Y₀.₃O₁.₁₅", "formula": "Sr33Y14O54", "method": "Quenched from the melt with the learned potential PET-MAD, which also gave the vibrations, and relaxed with its cell in r²SCAN (our DFT code). The gap with vibrations is from one snapshot, so its difference from the gap at rest is noisy. A gap is at Γ. It passes over one filled level for every 20 anions, and up to as many empty ones that are spread over fewer than ten atoms. Our DFT code is version 0.2.0, and VASP is version 6.6.1, in our patched build r10. PET-MAD gives forces in two ways, as the gradient of its energy and by a quicker direct prediction, which needn't agree with it. This cell was quenched with the gradient, and the glasses in the method's own check against measurements with the direct forces. The optical permittivity is from r²SCAN in VASP.", "check_against_measurements": {"summary": "This method failed its check, against internal photoemission from one group on 12 channels and photoemission from seven groups on silicon. Between channels, a change in the insulator's conduction edge over the channel's valence edge was 0.68 eV off (root mean square), where 0.5 was allowed and predicting no change gives 0.70. A change of insulator was 0.69 eV off for electrons, against 0.64, and 0.87 for holes, against 0.92. Without silica, both were about twice as far off as predicting no change. Against internal photoemission, the conduction edges of insulators other than silica lay 0.5 eV too low on silicon, on average, and 0.5 eV too high on germanium. Barriers for holes were 0.7 eV too high on average, and Al₂O₃'s and HfO₂'s on silicon 0.9 to 2.3 eV too high. Nine of the alloy channels weren't compared, SiGe among them. The channel's gap, which the barrier for electrons subtracts, is unchecked, as are the density, the permittivity and the bonds.", "properties": {}}, "caveats": ["By our own rule, a cell is partly crystallised if its cations' strongest Bragg peak is over half a perfect crystal's. Glassy ones have 0.15 to 0.4 of it, and some lie between.", "The hybrid's gaps of these glasses can miss those of real films by about 2 eV either way. Silica's is 9.9 eV against a measured 8.9 (Afanas'ev and Stesmans, 2000)."], "quench_ps": 13.8, "partly_crystallised": false, "density_g_cm3": 4.448, "optical_permittivity_zz": 3.438, "gap_ev": {"r2scan": 2.419, "hse06": 3.372, "dielectric_dependent_pbe0": 4.423, "dielectric_dependent_pbe0_with_vibrations": 4.108}, "cations": {"Sr": {"anions_around": 5.212, "median_bond_angstrom": 2.508}, "Y": {"anions_around": 5.571, "median_bond_angstrom": 2.263}}, "largest_force_left_ev_angstrom": 0.033, "structure_from_learned_potential": {"lattice_angstrom": [[12.348, 0.0, 0.0], [0.0, 12.348, 0.0], [0.0, 0.0, 12.348]], "sites_fractional": [["Sr", 0.9455, 0.5292, 0.5686], ["Sr", 0.6908, 0.3947, 0.5312], ["O", 0.9893, 0.8996, 0.8033], ["Y", 0.5437, 0.3829, 0.2888], ["Sr", 0.6472, 0.912, 0.7839], ["O", 0.2929, 0.8932, 0.6064], ["O", 0.0466, 0.1459, 0.5197], ["Sr", 0.2034, 0.2753, 0.7558], ["O", 0.5194, 0.7265, 0.5902], ["O", 0.4666, 0.1113, 0.0985], ["Sr", 0.9069, 0.9863, 0.6508], ["O", 0.3197, 0.4119, 0.6403], ["O", 0.9476, 0.3901, 0.0742], ["Sr", 0.2799, 0.4847, 0.2268], ["Sr", 0.6369, 0.1889, 0.0728], ["Sr", 0.5383, 0.9422, 0.0324], ["Y", 0.7278, 0.4832, 0.7974], ["Y", 0.8903, 0.7316, 0.2706], ["O", 0.481, 0.7596, 0.3462], ["O", 0.2003, 0.1234, 0.1836], ["Sr", 0.7185, 0.1948, 0.7922], ["O", 0.0231, 0.004, 0.0289], ["O", 0.4481, 0.8405, 0.8861], ["O", 0.7255, 0.3338, 0.9285], ["O", 0.0491, 0.3902, 0.6937], ["Y", 0.7358, 0.6909, 0.0156], ["O", 0.518, 0.9783, 0.6562], ["O", 0.8017, 0.351, 0.7029], ["Sr", 0.7095, 0.7227, 0.5366], ["O", 0.6842, 0.7318, 0.8552], ["Sr", 0.0314, 0.2048, 0.1034], ["Sr", 0.6317, 0.9183, 0.2869], ["O", 0.687, 0.0453, 0.9268], ["Sr", 0.9408, 0.4508, 0.2931], ["Sr", 0.1168, 0.7602, 0.4291], ["O", 0.7512, 0.7815, 0.3555], ["O", 0.8356, 0.5479, 0.9188], ["Y", 0.771, 0.4358, 0.0719], ["O", 0.0544, 0.9098, 0.5434], ["Sr", 0.9939, 0.5822, 0.0275], ["Sr", 0.933, 0.0118, 0.4028], ["O", 0.2855, 0.138, 0.447], ["O", 0.7248, 0.0649, 0.2], ["O", 0.6314, 0.5555, 0.0751], ["Sr", 0.1314, 0.2182, 0.3523], ["Y", 0.4489, 0.878, 0.5243], ["O", 0.1587, 0.8005, 0.1005], ["O", 0.8049, 0.1274, 0.5319], ["O", 0.9648, 0.6272, 0.3877], ["Y", 0.1863, 0.0347, 0.551], ["Sr", 0.6094, 0.1078, 0.5383], ["Y", 0.0534, 0.8297, 0.9579], ["Sr", 0.1398, 0.8079, 0.7023], ["Sr", 0.5144, 0.6928, 0.7763], ["O", 0.108, 0.2238, 0.9193], ["O", 0.8974, 0.77, 0.0162], ["Sr", 0.3573, 0.9801, 0.7744], ["O", 0.7826, 0.5837, 0.6576], ["O", 0.5884, 0.2663, 0.4111], ["Sr", 0.7783, 0.2085, 0.3235], ["O", 0.6997, 0.337, 0.1986], ["O", 0.1961, 0.0874, 0.7231], ["O", 0.2372, 0.8967, 0.323], ["O", 0.9284, 0.152, 0.7685], ["O", 0.6736, 0.8194, 0.1179], ["O", 0.0834, 0.6694, 0.8662], ["O", 0.5482, 0.5061, 0.8091], ["Sr", 0.8667, 0.7271, 0.7832], ["Sr", 0.9453, 0.3323, 0.8635], ["Sr", 0.2038, 0.4851, 0.4769], ["Y", 0.3122, 0.7949, 0.999], ["O", 0.357, 0.3352, 0.8835], ["O", 0.3485, 0.6407, 0.0959], ["O", 0.5119, 0.9979, 0.4129], ["Y", 0.926, 0.251, 0.5956], ["O", 0.1251, 0.4071, 0.3162], ["O", 0.2664, 0.6354, 0.3622], ["O", 0.2087, 0.8984, 0.8834], ["O", 0.4259, 0.3738, 0.1484], ["O", 0.7771, 0.8523, 0.6578], ["Sr", 0.168, 0.5344, 0.7514], ["Sr", 0.371, 0.0501, 0.2754], ["Sr", 0.4619, 0.4983, 0.0081], ["Sr", 0.6263, 0.6565, 0.2504], ["O", 0.384, 0.4217, 0.3841], ["O", 0.9932, 0.8744, 0.2782], ["O", 0.1234, 0.6314, 0.5997], ["O", 0.6082, 0.5195, 0.3887], ["O", 0.8763, 0.3686, 0.465], ["O", 0.558, 0.2677, 0.6611], ["Sr", 0.8223, 0.9643, 0.0631], ["Sr", 0.4071, 0.2737, 0.5018], ["O", 0.8419, 0.5921, 0.1663], ["Sr", 0.3271, 0.2266, 0.0518], ["Y", 0.0695, 0.0626, 0.8546], ["Sr", 0.4432, 0.5987, 0.4605], ["Y", 0.3329, 0.762, 0.2516], ["Y", 0.1262, 0.9516, 0.1892], ["Y", 0.4541, 0.3754, 0.7496], ["O", 0.9633, 0.1515, 0.2771], ["O", 0.381, 0.8841, 0.129]]}, "structure_after_r2scan": {"lattice_angstrom": [[12.627, 0.349, 0.033], [0.349, 12.143, -0.103], [0.033, -0.103, 12.186]], "sites_fractional": [["Sr", 0.9423, 0.5247, 0.5684], ["Sr", 0.6908, 0.3985, 0.5354], ["O", 0.9943, 0.8922, 0.8031], ["Y", 0.5504, 0.388, 0.2899], ["Sr", 0.642, 0.907, 0.7881], ["O", 0.3014, 0.8867, 0.6009], ["O", 0.0438, 0.1397, 0.5104], ["Sr", 0.2028, 0.253, 0.7349], ["O", 0.5274, 0.7273, 0.5902], ["O", 0.4858, 0.1038, 0.1306], ["Sr", 0.9077, 0.9794, 0.6524], ["O", 0.3185, 0.4037, 0.6516], ["O", 0.9465, 0.3891, 0.0831], ["Sr", 0.2857, 0.4843, 0.2255], ["Sr", 0.6382, 0.1966, 0.0772], ["Sr", 0.5388, 0.9403, 0.0325], ["Y", 0.7203, 0.4928, 0.8024], ["Y", 0.8639, 0.7444, 0.2729], ["O", 0.4534, 0.7736, 0.3589], ["O", 0.2098, 0.1333, 0.1751], ["Sr", 0.7229, 0.1977, 0.795], ["O", 0.0237, 0.0074, 0.0244], ["O", 0.4475, 0.8431, 0.8892], ["O", 0.7207, 0.3406, 0.9338], ["O", 0.0451, 0.3808, 0.6844], ["Y", 0.7423, 0.6951, 0.0187], ["O", 0.519, 0.9824, 0.6611], ["O", 0.7992, 0.3531, 0.7049], ["Sr", 0.7128, 0.724, 0.5384], ["O", 0.6804, 0.7124, 0.8536], ["Sr", 0.0445, 0.2109, 0.0934], ["Sr", 0.6276, 0.9606, 0.2792], ["O", 0.6855, 0.0464, 0.929], ["Sr", 0.9412, 0.4622, 0.2932], ["Sr", 0.0946, 0.7463, 0.4218], ["O", 0.7261, 0.8049, 0.3601], ["O", 0.8409, 0.5411, 0.9175], ["Y", 0.7737, 0.4397, 0.0759], ["O", 0.0527, 0.8991, 0.5416], ["Sr", 0.9919, 0.5784, 0.0289], ["Sr", 0.9343, 0.0095, 0.4043], ["O", 0.2771, 0.1467, 0.4552], ["O", 0.7436, 0.0793, 0.201], ["O", 0.6379, 0.5704, 0.0838], ["Sr", 0.1297, 0.2209, 0.3516], ["Y", 0.4556, 0.8833, 0.5225], ["O", 0.1678, 0.8131, 0.1093], ["O", 0.8106, 0.1274, 0.5286], ["O", 0.9336, 0.6378, 0.396], ["Y", 0.1845, 0.0172, 0.5304], ["Sr", 0.6227, 0.1036, 0.5448], ["Y", 0.0613, 0.8256, 0.9608], ["Sr", 0.1479, 0.8071, 0.6981], ["Sr", 0.5102, 0.6899, 0.7748], ["O", 0.104, 0.2262, 0.9047], ["O", 0.898, 0.7722, 0.0008], ["Sr", 0.3526, 0.9855, 0.7729], ["O", 0.7793, 0.5803, 0.6577], ["O", 0.6049, 0.2678, 0.408], ["Sr", 0.7917, 0.2194, 0.3254], ["O", 0.7053, 0.3433, 0.2007], ["O", 0.1791, 0.0642, 0.7105], ["O", 0.2139, 0.9175, 0.3367], ["O", 0.9242, 0.15, 0.7675], ["O", 0.682, 0.8305, 0.1223], ["O", 0.0887, 0.6574, 0.8747], ["O", 0.5348, 0.497, 0.816], ["Sr", 0.8725, 0.7245, 0.7881], ["Sr", 0.9427, 0.3375, 0.8566], ["Sr", 0.2135, 0.4771, 0.4782], ["Y", 0.3165, 0.801, 0.0053], ["O", 0.3697, 0.2446, 0.854], ["O", 0.3529, 0.6448, 0.1047], ["O", 0.5052, 0.0206, 0.4201], ["Y", 0.9266, 0.2477, 0.5956], ["O", 0.1258, 0.416, 0.3149], ["O", 0.2595, 0.6354, 0.3607], ["O", 0.2098, 0.8878, 0.8819], ["O", 0.4404, 0.3739, 0.1379], ["O", 0.7781, 0.854, 0.6656], ["Sr", 0.1619, 0.5217, 0.7489], ["Sr", 0.3619, 0.046, 0.2784], ["Sr", 0.4809, 0.5139, 0.0159], ["Sr", 0.6031, 0.6847, 0.2555], ["O", 0.3903, 0.4183, 0.3843], ["O", 0.9815, 0.8643, 0.2723], ["O", 0.1172, 0.6229, 0.5963], ["O", 0.6004, 0.5311, 0.3844], ["O", 0.8784, 0.3653, 0.459], ["O", 0.5678, 0.2709, 0.6534], ["Sr", 0.8291, 0.9704, 0.0579], ["Sr", 0.4209, 0.2563, 0.4912], ["O", 0.8441, 0.6011, 0.1625], ["Sr", 0.3466, 0.2154, 0.0526], ["Y", 0.0654, 0.0587, 0.8488], ["Sr", 0.4368, 0.6061, 0.4643], ["Y", 0.3107, 0.7729, 0.2581], ["Y", 0.1053, 0.9703, 0.1958], ["Y", 0.4529, 0.354, 0.755], ["O", 0.993, 0.1173, 0.2615], ["O", 0.3876, 0.8845, 0.1387]]}, "run_times": ["r²SCAN and HSE06 on the channel's crystal in our DFT code (8 atoms): 44 s on 16 vCPUs (Intel Xeon).", "melt and quench of the insulator on the channel with PET-MAD, 10 runs (233 atoms): 493 to 1,026 s each on 16 vCPUs (AMD EPYC, Intel Xeon).", "r²SCAN relaxation of the stack in our DFT code, 10 runs (233 atoms): 293 to 1,273 s each on 16 vCPUs (AMD EPYC, Intel Xeon).", "melt, quench and vibrations of the glass with PET-MAD, on its energy's gradient, 6 runs (101 atoms): 2,826 to 2,893 s each on 4 vCPUs (AMD EPYC).", "r²SCAN relaxation of the glass in our DFT code, 6 runs (101 atoms): 146 to 767 s each on 16 vCPUs (AMD EPYC, Intel Xeon).", "levels of the glass in our DFT code, once with HSE06 and twice with dielectric-dependent PBE0, 6 runs (101 atoms): 266 to 1,046 s each on 16 vCPUs (AMD EPYC, Intel Xeon)."]}